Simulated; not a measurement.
{"formula": "BaMgAlSn2", "space_group": "I-4m2", "property": "relaxed structure and formation energy", "method": {"name": "r²SCAN", "program": "dft", "known_error": "On alloys and other crystals with few anions or none in our tests, it missed measured formation enthalpies by 0.05 eV per atom and volumes by 1.5% on average. Its competing phases and elements may have used any of our builds. Put on one zero, their energies agreed within 0.13 meV per atom in nine of ten, but about one magnetic run in fifty ended in another state."}, "notes": ["A learned potential took the relaxation's first steps, and DFT finished it. No distortion of lower symmetry was looked for, except any that an order of spins or orbitals brings, so the crystal may be unstable against one.", "The values with spin–orbit coupling rest on a further run, with no atom moved. All the others leave it out.", "The hull is built from a list of measured and predicted phases of these elements, in the same method. Most of those were relaxed by a learned potential and then loosely by DFT, which in a few left the potential's cell as it was.", "The states at the Fermi level are averaged over about 0.1 eV.", "The formation energy is relative to bcc Ba, hcp Mg, fcc Al and grey Sn.", "Our list of phases has no other structure of this formula, so none was compared.", "r²SCAN puts grey tin, the reference for Sn, about 0.1 eV per atom too far below white tin, the metal (against the real difference in Mehl et al., arXiv:2010.07168). So a metal's formation energy can be about 0.1 eV too high for each Sn atom, as our fit to measured intermetallics also finds, with a wide scatter. That changes its energy above the hull only where elemental Sn is a competing phase."], "structure": {"cell": {"a": 4.696, "c": 12.9}, "sites": [["Ba", "2a", 0, 0, 0], ["Mg", "2c", 0, 0.5, 0.25], ["Al", "2d", 0, 0.5, 0.75], ["Sn", "4e", 0, 0, 0.3783]], "relaxed_in": "r²SCAN", "before_relaxation": {"source": "a calculated one from the Alexandria database", "space_group": "I-4m2", "cell": {"a": 4.746, "c": 12.804}, "sites": [["Ba", "2a", 0, 0, 0], ["Mg", "2c", 0, 0.5, 0.25], ["Al", "2d", 0, 0.5, 0.75], ["Sn", "4e", 0, 0, 0.3793]]}}, "values": {"formation_energy_eV_per_atom": -0.447, "energy_above_hull_meV_per_atom": 51, "cohesive_energy_eV_per_atom": 3.22, "band_gap_eV": 0.0, "states_at_fermi_level_per_eV_per_atom": 0.41, "unenhanced_sommerfeld_coefficient_mJ_per_K2_per_mol_of_atoms": 0.97, "density_g_per_cm3": 4.97, "volume_Å3_per_atom": 28.45, "magnetic_order": "none", "formation_energy_with_spin_orbit_eV_per_atom": -0.45, "band_gap_with_spin_orbit_eV": 0.0, "states_at_fermi_level_with_spin_orbit_per_eV_per_atom": 0.42, "dimensions_of_bonding": 3, "is_polar": false, "nearest_neighbours_Å": {"Al–Sn": 2.87, "Mg–Sn": 2.87, "Ba–Sn": 3.67}, "neighbours": {"Ba": "8 Sn at 3.67 Å, 4 Mg at 3.99 Å and 4 Al at 3.99 Å", "Mg": "4 Sn at 2.87 Å, 4 Al at 3.32 Å and 4 Ba at 3.99 Å", "Al": "4 Sn at 2.87 Å, 4 Mg at 3.32 Å and 4 Ba at 3.99 Å", "Sn": "2 Mg at 2.87 Å, 2 Al at 2.87 Å, 1 Sn at 3.14 Å and 4 Ba at 3.67 Å"}, "lowest_mixture_of_other_formulas": [{"formula": "BaMg2Sn2", "space_group": "P4/nmm", "share_of_atoms": 0.5, "formation_energy_eV_per_atom": -0.578, "structure_is_from": "the Materials Project"}, {"formula": "BaSn2", "space_group": "P-3m1", "share_of_atoms": 0.3, "formation_energy_eV_per_atom": -0.696, "structure_is_from": "the Materials Project"}, {"formula": "Al", "share_of_atoms": 0.2}], "energy_above_that_mixture_meV_per_atom": 51}, "notes_on_the_results": {"notes": ["No moments survive from a start with parallel spins."]}, "run_times": {"relaxation_and_ground_state": ["The learned potential PET-MAD, first guess at the structure, which DFT may not use (5 atoms): 10 s on 4 vCPUs (Intel Xeon).", "r²SCAN single point, 4 runs (5 atoms): from 7 s (243 k-points, light settings) to 12 s (243 k-points, spin-polarised, light settings) on 4 vCPUs (AMD EPYC), summing to 43 s.", "r²SCAN relaxation (5 atoms, 256 k-points, 6 steps): 15 s on 4 vCPUs (AMD EPYC).", "r²SCAN relaxation (5 atoms, 800 k-points, 5 steps): 11 s on 16 vCPUs (AMD EPYC).", "r²SCAN single point with band energies (5 atoms, 288 k-points, bands at 153 k-points): 13 s on 4 vCPUs (AMD EPYC).", "r²SCAN single point with density of states (5 atoms, 147 k-points, 1,176-point k-mesh for the density of states): 14 s on 4 vCPUs (AMD EPYC).", "r²SCAN+SOC single point with density of states (5 atoms, 147 k-points, 1,176-point k-mesh for the density of states): 14 s on 16 vCPUs (AMD EPYC).", "Together these used 13 vCPU-minutes."]}}